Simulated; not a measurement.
{"formula": "C8H24N4P4", "space_group": "I4_1/a", "property": "spin–orbit splittings at the band edges", "method": {"name": "r²SCAN with spin–orbit coupling", "program": "dft", "known_error": "In our tests on 11 semiconductors with no atom heavier than tellurium, r²SCAN's split-off energies were typically 5% under the measured ones (in Carrier and Wei, arXiv:cond-mat/0403409), while its gaps are usually too narrow, and its spin splittings have had only one test against measurement (Sakano et al., arXiv:1205.3005)."}, "notes": ["The bands, and so the gap, were made self-consistent with spin–orbit coupling, with no atom moved.", "The crystal has an inversion, which with time reversal keeps every level twofold, so no band's spins are split.", "The remaining notes are on the crystal's structure and ground state.", "In a crystal of molecules, the gap in r²SCAN+rVV10 was typically 35 to 45% narrower than by G₀W₀ in our tests."], "structure": {"origin_choice": 2, "cell": {"a": 15.345, "c": 6.392}, "sites": [["C", "16f", 0.0887, 0.0431, 0.2718], ["C", "16f", 0.1173, 0.1019, 0.8561], ["H", "16f", 0.0542, 0.0534, 0.4191], ["H", "16f", 0.0679, 0.4819, 0.7998], ["H", "16f", 0.0971, 0.3575, 0.5106], ["H", "16f", 0.0868, 0.0418, 0.8013], ["H", "16f", 0.1591, 0.437, 0.3725], ["H", "16f", 0.1585, 0.0404, 0.305], ["P", "16f", 0.0662, 0.1332, 0.0993], ["N", "16f", 0.0352, 0.3628, 0.0444]], "relaxed_in": "r²SCAN+rVV10", "starting_structure": "a measured one from the Crystallography Open Database"}, "values": {"r²SCAN_gap_without_the_coupling_eV": 4.64, "r²SCAN_gap_with_the_coupling_eV": 4.64, "valence_top_at": "Γ", "conduction_bottom_at": "Γ", "valence_spin_splitting_meV": 0, "valence_spin_splitting_coefficient_α_eV_Å": 0, "conduction_spin_splitting_meV": 0, "conduction_spin_splitting_coefficient_α_eV_Å": 0}, "ground_state": {"method": "r²SCAN+rVV10", "program": "dft", "energy_above_hull_meV_per_atom": 15, "magnetic_order": "none"}, "notes_on_the_results": {"notes": ["Without the coupling, neither edge is a threefold level that lies clear of the other bands, so no split-off energy is given."]}, "run_times": {"this_property": ["r²SCAN single point, 2 runs (80 atoms): 7 s (24 k-points) and 10 s (48 k-points) on 16 vCPUs (AMD EPYC).", "r²SCAN single point with band energies, 2 runs (80 atoms, 24 k-points): 9 s (bands at 3 k-points) and 18 s (bands at 38 k-points) on 16 vCPUs (AMD EPYC).", "r²SCAN+SOC single point with band energies (80 atoms, 24 k-points, with a search for the band edges over many further k-points): 45 s on 16 vCPUs (AMD EPYC).", "Together these used 24 vCPU-minutes."]}}